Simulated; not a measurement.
{"formula": "CdGaON", "space_group": "Pca2_1", "property": "point defect", "of": {"defect": "Li on Cd's site"}, "method": {"name": "DD-RSH-CAM supercell at one k-point, with the atoms held where r²SCAN left them after a search in PBEsol, and corrected for its size", "program": "VASP 6.6.1, with our DFT code for the band gap and the permittivities, and pydefect 0.10.1 for the correction", "known_error": "Four deep acceptors' levels were 0.4 to 1.2 eV deeper than measured."}, "notes": ["Charges from +1 to −1 were calculated, in a supercell of 64 atoms whose images lie 10.5 Å apart. There, at one mean-value k-point, away from Γ, VASP relaxed ten defect structures with PBEsol, and then, with r²SCAN, the best at each charge that the defect held. A relaxation stops, often at its first step in the second functional, once it is predicted to gain under 4 meV more in the first or 8 meV in the second, and that gain is counted. One that runs out of steps may have up to 50 meV left. The size correction (after Kumagai and Oba) uses a static permittivity of 10.1 to 12.8 by axis.", "Only the nearest neighbours are listed, so longer bonds may be left out.", "In our tests on nine oxides of Zn, Cd or main-group metals, DD-RSH-CAM's gap was always wider than the measured one, by 0.7 eV on average. So this gap may be too wide, and levels may lie nearer one edge or both than is given.", "The remaining notes are on the crystal's structure and ground state.", "The gap of an oxide of Zn, Cd, In or tetravalent Sn in r²SCAN is often half the real one."], "values": {"host_band_gap_eV": 2.08, "stable_charges": [0, -1], "transition_levels": [{"charges": "0/-1", "above_valence_band_eV": 1.44, "below_conduction_band_eV": 0.64}]}, "structure": {"cell": {"a": 5.803, "b": 6.92, "c": 5.347}, "sites": [["Cd", "4a", 0.0711, 0.1448, 0], ["Ga", "4a", 0.0909, 0.6051, 0.0097], ["O", "4a", 0.0479, 0.1516, 0.4268], ["N", "4a", 0.1042, 0.5937, 0.3694]], "relaxed_in": "r²SCAN", "starting_structure": "a calculated one from the Open Quantum Materials Database"}, "ground_state": {"method": "r²SCAN", "program": "our DFT code", "energy_above_hull_meV_per_atom": 51, "magnetic_order": "none"}, "notes_on_the_results": {"notes": ["VASP then ran DD-RSH-CAM on three of the defect's structures and on the perfect cell, with the atoms held. Those are the states that were stable in r²SCAN or might become so, and the hybrid hasn't tested any other charge. The valence-band top is the perfect cell's highest level, moved by r²SCAN's step from its k-point to the true top, and the gap of 2.1 eV is DD-RSH-CAM's by our DFT code. DD-RSH-CAM's share of exact exchange falls from 100% at short range to 18% at long range, which is the inverse of the crystal's electronic permittivity, and is half way between at 0.4 Å.", "As the Fermi level rises through the gap, the defect's charge goes from 0 to −1. (0/−1) lies 1.44 eV above the valence-band top and 0.64 eV below the conduction-band bottom. No positive state was found to be stable in the gap.", "Counting from the valence-band top, the study from r²SCAN's energies, in HSE06's gap of 1.7 eV, has (0/−1) at 0.83 eV. That puts (0/−1) 0.83 eV below HSE06's conduction-band bottom.", "At a charge of −1, it has 3 O at 2.05 to 2.08 Å and 1 N at 2.15 Å, where Cd had 1 N at 2.19 Å and 3 O at 2.20 to 2.29 Å. At a charge of 0, with one unpaired electron and 79% of the atoms' spin on one N, it has 3 O at 1.95 to 2.01 Å, where Cd had 1 N at 2.19 Å and 3 O at 2.20 to 2.29 Å (of which 1 N is now 2.61 Å away), and lies 0.3 Å off the site."]}, "run_times": {"this_property": ["Our DFT code, r²SCAN DFPT permittivity and Born charges with their ground state (16 atoms, 120 k-points, 1,188-point k-mesh for the density and further k-points of its own for the field's response): 6.1 min on 16 vCPUs (AMD EPYC).", "Our DFT code, RPA@r²SCAN dielectric matrix at one q-point with its ground state (16 atoms, 2 k-points, 896 empty bands, 150 eV screening cutoff): 16 s on 16 vCPUs (AMD EPYC).", "Our DFT code, DD-RSH-CAM single point (16 atoms, 90 k-points): 1.7 min on 16 vCPUs (AMD EPYC).", "Our DFT code, r²SCAN single point (16 atoms, 48 k-points): 13 s on 4 vCPUs (Intel Xeon 6975P-C).", "Our DFT code, HSE06 single point (16 atoms, 90 k-points): 99 s on 16 vCPUs (AMD EPYC).", "Our DFT code, r²SCAN single point with band energies (16 atoms, 108 k-points, bands at 4 k-points): 3 s on one H100 GPU.", "Our DFT code, r²SCAN DFPT Γ-point phonons, permittivity and Born charges with their ground state (16 atoms, 120 k-points, 1,188-point k-mesh for the density and further k-points of its own for the field's response): 8.2 min on 16 vCPUs (AMD EPYC).", "pydefect, finite-size charge corrections, 14 runs: 2 to 3 s each on 4 vCPUs, summing to 39 s.", "Its runs, timed or not, include those on the perfect crystal, and the semilocal search for the defect's structures."]}}